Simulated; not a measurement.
{"material": "amorphous Sc₂O₃", "defect": "interstitial N", "method": "These results are calculated by density functional theory, in the hybrid HSE06 unless a key names another functional. The film is modelled by 6 periodic cells, with no surface, which were chosen from 11 for a low energy and a wide gap. First the learned potential PET-MAD-S 1.6 quenched them from the melt at about 300 K/ps, with springs to keep hot anions from pairing. r²SCAN then aged each by keeping whichever of over 100 local disturbances lowered it, and r²SCAN+rVV10 relaxed it to zero stress. Plain r²SCAN then relaxed its atoms once more. Each site is a random hollow of a cell. The film only relaxes about the defect, and isn't melted or annealed with it, so an impurity that was there during growth may be bonded otherwise. The search can move the defect by a bond or more, and to another place at each charge. Our plane-wave PAW DFT code relaxed each charge at fixed volume and spin, first in r²SCAN (500 eV) from distorted starts and from the neighbouring charges' structures, and then in HSE06 (450 eV) from the best of those, at Γ. Spin–orbit coupling and zero-point motion are left out. Charged cells have Kumagai and Oba's correction, and vertical levels that of Gake et al., both in our own code, with the film's dielectric constants from perturbation theory in r²SCAN, at Γ in one to three of its cells.", "known_error": "In our tests, mostly on vacancies, H and main-group guests in oxides and nitrides, a site's thermodynamic level in HSE06 moved by 0.05 eV in VASP at the same structures (root mean square), by 0.2 in a cell four times as large, and by 0.2 with 60% more starts, which moved a mean of six sites by 0.1. Most hardly moved, and a few by 1 eV or more. Those starts moved HSE06's vertical levels by 0.4 eV, and formation energies in both HSE06 and r²SCAN by 0.2, apart from two sites in Si₃N₄. Where we compared them, HSE06's gaps of such cells lay from about 1.5 eV under measured ones (SiO₂ and AlN) to about 1 over (Nb₂O₅), so whether a level near an edge is in a real film's gap isn't settled.", "check_against_measurements": "In HSE06, eleven vertical levels in amorphous oxides were 0.9 eV from measured absorption, photoemission and detrapping energies (root mean square), which misses our bar of 0.6, though an absorption also has the attraction that these leave out. The error in a change was 1.2 eV, against 2.1 for predicting none. HSE06's thermodynamic levels in two silicate glasses failed against redox potentials in melts: under 80% of pairs were in order, and changes were worse than predicting none. A melt compensates each charge and these cells don't, and the errors follow the defect's charge, by about 1 eV for each unit.", "definitions": "A level is the Fermi level at which two relaxed charges are equal in energy, whatever barrier lies between them. A vertical level keeps the atoms of its first charge, and has no attraction between electron and hole. Each method's edges are its own highest filled and lowest empty levels of the same cell with nothing added. They can be tail states, and they and the film's own traps can lie on the miscoordinated atoms that a fast quench leaves. U is the level at which a charge gains an electron less that at which it loses one. It is given only at sites where every carrier is on or beside the defect, so its mean needn't be the difference of the mean levels. A carrier counts as spread if under about half of it lies in a sphere of 15 atoms' volume. So small a cell can't hold a shallow, hydrogen-like state. A state with no unpaired electron is spin-restricted. Each method has its own state of each charge, which is the lowest that it found, except that one with a spread carrier has to be 0.7 eV lower to count, and one with a carrier trapped elsewhere 0.5 eV. Charges that weren't tried can be lower, as the film itself can trap further carriers. A bond is any contact within 0.45 Å of the covalent radii's sum that no third atom bridges at over 80°. Formation energies have the Fermi level at the method's own valence edge, and exchange atoms with N₂ molecules. They leave out what the glass itself gained, where undoing the defect shows a gain. An atom's spin or share is that in its Voronoi cell.", "charges_tried": ["+1", "0", "−1", "−2", "−3"], "site": "2 of 6", "place_angstrom": [4.75, 8.69, 8.92], "the_host_cells_atoms_by_number_of_bonds_in_r2scan": {"O": {"3": 11, "4": 45, "5": 7}, "Sc": {"5": 8, "6": 30, "7": 4}}, "structure_before_relaxing_made_from_the_r2scan_host": {"lattice_angstrom": [[10.679, -0.24, -0.028], [-0.235, 10.701, 0.098], [-0.025, 0.101, 10.913]], "positions_angstrom": {"O1": [5.92, 8.95, 7.25], "O2": [6.5, 0.96, 1.56], "O3": [4.73, 3.15, 10.09], "O4": [3.81, 9.25, 5.46], "O5": [9.81, 4.94, 9.51], "O6": [1.84, 2.61, 9.66], "O7": [7.62, 6.35, 4.8], "O8": [2.94, 4.02, 7.15], "O9": [4.9, 6.62, 2.49], "O10": [10.43, 7.69, 9.77], "O11": [0.27, 3.4, 7.5], "O12": [9.78, 7.19, 1.46], "O13": [8.66, 9.43, 6.65], "O14": [5.4, 3.87, 2.18], "O15": [4.37, 1.11, 4.86], "O16": [0.79, 4.89, 5.34], "O17": [3.0, 8.47, 8.51], "O18": [10.64, 4.6, 1.45], "O19": [6.37, 9.04, 4.39], "O20": [2.04, 5.55, 9.33], "O21": [6.69, 1.15, 6.98], "O22": [1.56, 1.5, 5.84], "O23": [7.28, 8.79, 1.49], "O24": [6.85, 0.42, 9.81], "O25": [7.48, 5.99, 2.14], "O26": [5.34, 8.42, 10.46], "O27": [2.29, 5.14, 2.94], "O28": [6.1, 3.7, 5.0], "O29": [8.24, 4.05, 6.85], "O30": [1.29, 0.36, 8.32], "O31": [7.5, 6.68, 7.44], "O32": [1.8, 9.59, 10.68], "O33": [0.9, 9.57, 5.97], "O34": [9.41, 0.89, 8.47], "O35": [2.54, 3.85, 0.85], "O36": [9.06, 3.63, 4.31], "O37": [9.48, 1.37, 5.72], "O38": [9.7, -0.19, 11.23], "O39": [3.92, 1.31, 7.78], "O40": [8.08, 3.59, 1.12], "O41": [8.03, 8.69, 9.21], "O42": [1.45, 1.08, 0.92], "O43": [2.27, 7.43, 3.95], "O44": [7.36, 2.96, 9.67], "O45": [1.53, 10.26, 3.21], "O46": [9.19, 9.48, 3.32], "O47": [4.82, 6.32, 5.17], "O48": [4.97, 6.29, 7.97], "O49": [2.33, 6.69, 6.5], "O50": [10.19, 6.74, 4.07], "O51": [10.32, 6.41, 6.93], "O52": [7.57, 6.5, 10.36], "O53": [10.01, 2.49, 10.49], "O54": [8.98, 1.26, 2.2], "O55": [6.88, 1.05, 4.25], "O56": [2.14, 6.92, 0.93], "O57": [3.67, 1.61, 2.14], "O58": [4.33, 9.41, 2.17], "O59": [0.57, 2.4, 3.29], "O60": [5.45, 3.69, 7.64], "O61": [4.99, 5.65, 10.79], "O62": [4.11, 0.42, 10.58], "O63": [3.42, 3.53, 4.47], "Sc64": [9.56, 3.13, 2.46], "Sc65": [4.39, 2.8, 6.05], "Sc66": [9.19, 6.71, 8.6], "Sc67": [9.34, 5.32, 5.41], "Sc68": [2.61, 10.26, 1.5], "Sc69": [2.02, 2.23, 7.72], "Sc70": [4.03, 4.77, 8.87], "Sc71": [5.4, 2.01, 3.08], "Sc72": [3.97, 7.75, 6.91], "Sc73": [6.36, 5.16, 6.64], "Sc74": [5.76, 1.93, 8.77], "Sc75": [3.26, 2.12, 0.15], "Sc76": [9.01, 8.55, 0.05], "Sc77": [5.55, 10.08, 0.5], "Sc78": [1.72, 7.7, 9.99], "Sc79": [8.94, 5.42, 0.62], "Sc80": [-0.39, 10.89, 6.84], "Sc81": [1.17, 5.24, 7.44], "Sc82": [2.37, 3.09, 2.8], "Sc83": [7.77, 2.39, 5.55], "Sc84": [7.61, 10.4, 8.22], "Sc85": [6.18, 7.11, 0.94], "Sc86": [0.82, 4.22, 10.56], "Sc87": [7.37, 8.13, 5.98], "Sc88": [0.87, 7.71, 5.48], "Sc89": [8.61, 7.55, 3.05], "Sc90": [3.53, 5.56, 1.33], "Sc91": [5.51, 10.53, 5.68], "Sc92": [6.29, 7.58, 8.94], "Sc93": [2.85, 10.33, 9.07], "Sc94": [9.14, 3.12, 8.57], "Sc95": [0.04, 0.42, 2.34], "Sc96": [6.23, 3.95, 0.29], "Sc97": [0.89, 6.57, 2.48], "Sc98": [4.29, 8.16, 3.73], "Sc99": [7.44, 10.43, 3.02], "Sc100": [6.1, 5.31, 3.58], "Sc101": [2.54, -0.04, 4.89], "Sc102": [2.83, 5.45, 4.86], "Sc103": [0.22, 2.91, 5.29], "Sc104": [8.21, 1.5, 0.21], "Sc105": [0.36, 1.0, 10.06], "N106": [4.75, 8.69, 8.92]}}, "gap_in_hse06_ev": 5.66, "gap_in_r2scan_ev": 4.41, "levels": [{"charges": "+1/0", "above_valence_edge_in_hse06_ev": 2.69, "below_conduction_edge_in_hse06_ev": 2.97, "above_valence_edge_in_r2scan_ev": 1.81}, {"charges": "0/−1", "above_valence_edge_in_hse06_ev": 2.68, "below_conduction_edge_in_hse06_ev": 2.99, "above_valence_edge_in_r2scan_ev": 1.88}, {"charges": "−1/−2", "above_valence_edge_in_hse06_ev": 3.35, "below_conduction_edge_in_hse06_ev": 2.32, "above_valence_edge_in_r2scan_ev": 2.44}, {"charges": "−2/−3", "above_valence_edge_in_hse06_ev": 2.37, "below_conduction_edge_in_hse06_ev": 3.3, "above_valence_edge_in_r2scan_ev": 1.69}, {"charges": "+1/−1", "above_valence_edge_in_hse06_ev": 2.68, "below_conduction_edge_in_hse06_ev": 2.98, "above_valence_edge_in_r2scan_ev": 1.84}, {"charges": "−1/−3", "above_valence_edge_in_hse06_ev": 2.86, "below_conduction_edge_in_hse06_ev": 2.81, "above_valence_edge_in_r2scan_ev": 2.07}], "vertical_levels": [{"from_charge": "0", "to_charge": "+1", "above_valence_edge_in_hse06_ev": 0.61, "below_conduction_edge_in_hse06_ev": 5.05}, {"from_charge": "0", "to_charge": "−1", "above_valence_edge_in_hse06_ev": 4.45, "below_conduction_edge_in_hse06_ev": 1.21}, {"from_charge": "−1", "to_charge": "0", "above_valence_edge_in_hse06_ev": 0.91, "below_conduction_edge_in_hse06_ev": 4.76}, {"from_charge": "−2", "to_charge": "−1", "above_valence_edge_in_hse06_ev": 0.9, "below_conduction_edge_in_hse06_ev": 4.77}, {"from_charge": "−2", "to_charge": "−3", "above_valence_edge_in_hse06_ev": 4.15, "below_conduction_edge_in_hse06_ev": 1.52}, {"from_charge": "−3", "to_charge": "−2", "above_valence_edge_in_hse06_ev": 1.13, "below_conduction_edge_in_hse06_ev": 4.53}], "u_by_charge_in_hse06_ev": {"0": -0.02, "−1": 0.67, "−2": -0.98}, "states_in_hse06": [{"charge": "+1", "unpaired_electrons": 0, "carriers": "on or beside the defect", "lowest_of_the_charges_tried_at_fermi_levels": "below 2.68 eV", "formation_energy_in_hse06_ev": 1.36, "formation_energy_in_r2scan_ev": 2.01, "correction_included_in_hse06_ev": 0.18, "bonds_of_the_added_N": "O at 1.41, O at 1.46, Sc at 2.18, Sc at 2.21 Å", "new_bonds_between_anions": ["O17–N106 at 1.46 Å", "O26–N106 at 1.41 Å"], "other_minima": [{"uncorrected_energy_over_this_in_hse06_ev": 0.68, "unpaired_electrons": 2}], "unpaired_electrons_tried_in_either_method": [0, 2], "starts": {"HSE06": 2, "r²SCAN": 24}, "largest_force_ev_per_angstrom": 0.025, "relaxed_positions_of_atoms_that_moved_over_0.15_angstrom": {"O1": [6.05, 8.92, 7.03], "O17": [3.31, 8.3, 8.7], "O23": [7.15, 8.83, 1.32], "O26": [4.99, 8.34, 10.42], "Sc72": [4.12, 7.65, 6.75], "N106": [4.57, 8.86, 9.17]}}, {"charge": "0", "unpaired_electrons": 1, "carriers": "on or beside the defect", "formation_energy_in_hse06_ev": 4.05, "formation_energy_in_r2scan_ev": 3.82, "bonds_of_the_added_N": "O at 1.35, Sc at 2.11, Sc at 2.33, Sc at 2.81 Å", "new_bonds_between_anions": ["O26–N106 at 1.35 Å"], "atoms_with_most_spin": [{"atom": "N106", "spin": 0.69}, {"atom": "O26", "spin": 0.18, "from_the_added_atom_angstrom": 1.3, "bonds": "N at 1.35, Sc at 2.08, Sc at 2.17, Sc at 2.19 Å"}], "other_minima": [{"uncorrected_energy_over_this_in_hse06_ev": 0.25, "unpaired_electrons": 1}], "unpaired_electrons_tried_in_either_method": [1, 3], "starts": {"HSE06": 2, "r²SCAN": 25}, "largest_force_ev_per_angstrom": 0.029, "relaxed_positions_of_atoms_that_moved_over_0.15_angstrom": {"O1": [5.98, 8.95, 7.07], "O17": [2.64, 8.46, 8.37], "O26": [5.12, 8.36, 10.55], "O32": [1.91, 9.48, 10.74], "N106": [4.84, 8.98, 9.39]}}, {"charge": "−1", "unpaired_electrons": 0, "carriers": "on or beside the defect", "lowest_of_the_charges_tried_at_fermi_levels": "above 2.68 eV and below 2.86 eV", "formation_energy_in_hse06_ev": 6.73, "formation_energy_in_r2scan_ev": 5.69, "correction_included_in_hse06_ev": 0.0, "bonds_of_the_added_N": "O at 1.52, Sc at 2.05, Sc at 2.08, Sc at 2.16 Å", "new_bonds_between_anions": ["O17–N106 at 1.52 Å"], "other_minima": [{"uncorrected_energy_over_this_in_hse06_ev": 0.14, "unpaired_electrons": 0}], "unpaired_electrons_tried_in_either_method": [0, 2], "starts": {"HSE06": 2, "r²SCAN": 27}, "largest_force_ev_per_angstrom": 0.027, "relaxed_positions_of_atoms_that_moved_over_0.15_angstrom": {"O17": [2.25, 8.64, 8.07], "O32": [1.62, 9.69, 10.66], "O33": [0.81, 9.6, 5.85], "N106": [3.47, 8.4, 8.95]}}, {"charge": "−2", "unpaired_electrons": 1, "carriers": "on or beside the defect", "formation_energy_in_hse06_ev": 10.08, "formation_energy_in_r2scan_ev": 8.13, "correction_included_in_hse06_ev": 0.04, "bonds_of_the_added_N": "Sc at 2.06, Sc at 2.08, Sc at 2.09, Sc at 2.73 Å", "atoms_with_most_spin": [{"atom": "N106", "spin": 0.79}], "unpaired_electrons_tried_in_either_method": [1], "starts": {"HSE06": 1, "r²SCAN": 25}, "largest_force_ev_per_angstrom": 0.013, "relaxed_positions_of_atoms_that_moved_over_0.15_angstrom": {"O1": [7.0, 9.47, 7.15], "O4": [4.26, 9.12, 5.16], "O5": [9.99, 4.73, 9.18], "O7": [7.45, 6.21, 4.9], "O8": [2.77, 4.22, 7.28], "O9": [4.91, 6.63, 2.32], "O10": [10.16, 7.05, 10.19], "O11": [0.28, 3.27, 7.39], "O12": [9.79, 7.11, 1.71], "O13": [9.79, 9.0, 6.28], "O15": [4.56, 1.06, 4.83], "O16": [0.62, 4.91, 5.37], "O17": [2.55, 8.47, 8.84], "O19": [7.28, 9.0, 4.4], "O20": [1.95, 5.6, 9.51], "O21": [6.48, 1.51, 6.75], "O23": [7.12, 8.77, 1.55], "O24": [6.64, 0.53, 9.79], "O27": [2.39, 5.2, 3.05], "O28": [6.09, 3.53, 4.7], "O29": [8.32, 3.93, 6.77], "O31": [7.28, 6.8, 7.47], "O32": [0.77, 9.48, 11.04], "O33": [1.82, 9.42, 6.31], "O34": [9.48, 0.88, 8.21], "O37": [9.55, 1.26, 5.51], "O38": [9.2, -0.07, 10.64], "O39": [3.93, 1.54, 7.74], "O41": [8.12, 8.42, 9.44], "O43": [2.05, 7.46, 4.13], "O45": [1.62, 10.29, 3.34], "O46": [9.42, 9.46, 2.64], "O47": [4.65, 6.08, 4.96], "O48": [4.7, 6.61, 7.78], "O49": [2.0, 6.69, 6.65], "O50": [9.98, 6.87, 4.26], "O51": [10.0, 6.4, 7.02], "O52": [7.44, 5.92, 10.38], "O54": [9.1, 1.26, 2.09], "O55": [7.01, 0.95, 4.14], "O56": [2.14, 7.11, 1.17], "O58": [4.1, 9.33, 2.09], "O60": [5.4, 3.99, 7.53], "O61": [4.83, 5.69, 10.68], "O62": [3.74, 0.21, 10.64], "O63": [3.22, 3.43, 4.71], "Sc65": [4.61, 2.72, 6.0], "Sc66": [8.84, 6.49, 8.79], "Sc68": [2.34, 10.06, 1.43], "Sc70": [3.96, 4.99, 8.8], "Sc72": [3.38, 8.12, 6.91], "Sc73": [6.05, 5.56, 6.47], "Sc74": [5.83, 2.09, 8.62], "Sc76": [9.48, 8.64, 0.34], "Sc77": [5.39, 10.04, 0.56], "Sc78": [1.45, 7.62, 10.22], "Sc79": [8.98, 5.52, 0.75], "Sc80": [-0.21, 10.99, 6.85], "Sc81": [0.89, 5.26, 7.62], "Sc82": [2.48, 3.16, 2.87], "Sc84": [7.87, 10.31, 8.9], "Sc85": [6.22, 7.07, 0.76], "Sc87": [8.03, 8.15, 6.07], "Sc88": [0.59, 7.88, 5.74], "Sc89": [8.42, 7.61, 3.14], "Sc91": [5.85, 10.46, 5.66], "Sc92": [5.98, 8.06, 8.57], "Sc93": [3.02, 10.4, 8.8], "Sc94": [9.18, 3.02, 8.44], "Sc95": [0.21, 0.58, 2.6], "Sc96": [6.3, 4.09, 0.09], "Sc97": [0.84, 6.57, 2.71], "Sc98": [3.95, 7.94, 3.57], "Sc99": [7.61, 10.41, 2.84], "Sc100": [6.04, 5.26, 3.46], "Sc101": [2.85, -0.04, 4.91], "Sc102": [2.67, 5.37, 5.11], "N106": [4.63, 9.49, 7.89]}}, {"charge": "−3", "unpaired_electrons": 0, "lowest_of_the_charges_tried_at_fermi_levels": "above 2.86 eV", "formation_energy_in_hse06_ev": 12.45, "formation_energy_in_r2scan_ev": 9.82, "correction_included_in_hse06_ev": 0.25, "bonds_of_the_added_N": "Sc at 2.03, Sc at 2.05, Sc at 2.06, Sc at 2.10 Å", "unpaired_electrons_tried_in_either_method": [0], "starts": {"HSE06": 1, "r²SCAN": 13}, "largest_force_ev_per_angstrom": 0.033, "relaxed_positions_of_atoms_that_moved_over_0.15_angstrom": {"O1": [7.15, 9.54, 7.15], "O4": [4.17, 9.13, 5.06], "O5": [9.97, 4.74, 9.19], "O7": [7.42, 6.15, 4.9], "O8": [2.78, 4.25, 7.27], "O9": [4.91, 6.64, 2.28], "O10": [10.13, 7.07, 10.17], "O12": [9.8, 7.09, 1.68], "O13": [9.82, 8.99, 6.25], "O14": [5.39, 3.9, 2.03], "O16": [0.6, 4.91, 5.37], "O17": [2.45, 8.5, 8.82], "O19": [7.37, 8.89, 4.33], "O20": [1.95, 5.62, 9.51], "O21": [6.48, 1.58, 6.8], "O23": [7.07, 8.8, 1.5], "O24": [6.66, 0.52, 9.79], "O27": [2.39, 5.21, 3.04], "O28": [6.08, 3.5, 4.68], "O29": [8.35, 3.89, 6.77], "O30": [1.44, 0.44, 8.39], "O31": [7.24, 6.88, 7.45], "O32": [0.76, 9.49, 11.05], "O33": [1.75, 9.45, 6.25], "O34": [9.58, 0.87, 8.24], "O37": [9.58, 1.24, 5.54], "O38": [9.22, -0.04, 10.66], "O39": [3.96, 1.63, 7.78], "O41": [8.12, 8.45, 9.47], "O43": [2.01, 7.45, 4.11], "O46": [9.4, 9.45, 2.57], "O47": [4.64, 6.1, 4.93], "O48": [4.66, 6.7, 7.75], "O49": [1.98, 6.71, 6.64], "O50": [9.96, 6.84, 4.24], "O51": [9.96, 6.4, 7.01], "O52": [7.44, 5.91, 10.36], "O55": [6.98, 0.91, 4.18], "O56": [2.14, 7.11, 1.16], "O58": [4.09, 9.32, 2.05], "O60": [5.41, 4.08, 7.55], "O61": [4.82, 5.71, 10.67], "O62": [3.77, 0.22, 10.64], "O63": [3.22, 3.46, 4.71], "Sc65": [4.6, 2.78, 6.02], "Sc66": [8.79, 6.53, 8.78], "Sc67": [9.21, 5.22, 5.43], "Sc68": [2.34, 10.06, 1.39], "Sc70": [3.96, 5.06, 8.78], "Sc72": [3.34, 8.19, 6.91], "Sc73": [6.01, 5.64, 6.46], "Sc74": [5.84, 2.12, 8.65], "Sc76": [9.46, 8.65, 0.35], "Sc77": [5.41, 10.04, 0.57], "Sc78": [1.42, 7.63, 10.21], "Sc80": [-0.12, 10.96, 6.85], "Sc81": [0.88, 5.28, 7.61], "Sc82": [2.49, 3.17, 2.88], "Sc84": [7.93, 10.33, 8.91], "Sc85": [6.2, 7.09, 0.68], "Sc87": [8.06, 8.18, 6.04], "Sc88": [0.57, 7.87, 5.7], "Sc89": [8.42, 7.58, 3.1], "Sc91": [5.63, 10.45, 5.99], "Sc92": [5.91, 8.23, 8.46], "Sc93": [3.13, 10.38, 8.78], "Sc94": [9.2, 3.03, 8.44], "Sc95": [0.2, 0.57, 2.54], "Sc96": [6.3, 4.1, 0.11], "Sc97": [0.82, 6.56, 2.69], "Sc98": [3.91, 7.93, 3.52], "Sc99": [7.58, 10.4, 2.89], "Sc100": [6.03, 5.26, 3.44], "Sc101": [2.84, -0.03, 4.86], "Sc102": [2.65, 5.39, 5.11], "N106": [4.62, 9.62, 7.63]}}]}